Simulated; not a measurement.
{"formula": "Ba2Zn2ClF7", "space_group": "P2_1/m", "property": "refractive index and optical absorption", "method": {"name": "r²SCAN by independent particles, moved to HSE06's gap, without excitons, local fields, phonons or spin–orbit coupling", "program": "dft", "known_error": "In our tests on 54 crystals with direct gaps over 1.2 eV, it missed the refractive index measured below the gap by 3% on average, while Abbe numbers were about a quarter too high, and absorption near the edge was often only half the measured."}, "notes": ["The onsets rest on HSE06's gap, which is too narrow in such halides, and leave out excitons, which lower a real edge and so take back part of that error. In our tests on five, that gap lay from 1.5 eV under the measured edge of absorption to 0.3 above it.", "The remaining notes are on the crystal's structure and ground state.", "The gap of a halide in r²SCAN is typically 25 to 35% too narrow, by our tests."], "structure": {"cell": {"a": 7.668, "b": 5.797, "c": 8.923, "beta": 106.9}, "sites": [["Ba", "2e", 0.1662, 0.25, 0.4107], ["Ba", "2e", 0.2017, 0.25, 0.9267], ["Zn", "2e", 0.6724, 0.25, 0.2662], ["Zn", "2e", 0.6851, 0.25, 0.8281], ["Cl", "2e", 0.62, 0.25, 0.5311], ["F", "2e", 0.7544, 0.25, 0.0678], ["F", "4f", 0.1271, 0.5075, 0.1587], ["F", "4f", 0.1396, 0.5014, 0.6549], ["F", "4f", 0.493, 0.0024, 0.1702]], "relaxed_in": "r²SCAN", "starting_structure": "a measured one from the Crystallography Open Database"}, "values": {"refractive_index_at_long_wavelengths": 1.59, "electronic_permittivity": 2.54, "refractive_index_at_589_nm": 1.61, "refractive_index_at_589_nm_by_polarisation": {"perpendicular to the bc plane": 1.59, "along b": 1.6, "along c": 1.63}, "birefringence_at_long_wavelengths": 0.035, "birefringence_at_589_nm": 0.037, "abbe_number": 70, "onset_of_direct_absorption_at_1_per_μm_eV": 6.81, "onset_above_band_gap_eV": 0.46, "onset_of_direct_absorption_at_10_per_μm_eV": 7.8, "direct_absorption_at_589_nm_per_μm": 0, "efficiency_of_an_ideal_solar_cell_0.5_μm_thick_by_direct_absorption_percent": 0.0}, "ground_state": {"method": "r²SCAN", "program": "dft", "energy_above_hull_meV_per_atom": 0, "magnetic_order": "none"}, "notes_on_the_results": {"notes": ["Every transition is moved up by 1.13 eV, which makes the least direct gap 6.38 eV, as in HSE06. The band gap in HSE06 is 6.35 eV, and without phonons nothing is absorbed between the two.", "The transition across r²SCAN's least direct gap, at Γ, is forbidden or nearly so: its Kane energy 2|p|²/m is under 0.01 eV. The first transition at that point whose mean Kane energy is 1 eV or more lies 1.25 eV higher.", "Direct absorption that is under 1 per μm, but can still matter in a thick piece, begins at the least direct gap of 6.38 eV.", "Some polarisation reaches 1 per μm at 6.65 eV, and at 7.05 eV all of them do, a spread of 0.40 eV. The first polarisation lies along b and the last nearly perpendicular to the bc plane, 90° apart.", "Up to 13 eV, the mean ε₂, smoothed, has a peak of 2.6 at 9.7 eV."]}, "run_times": {"this_property": ["HSE06 single point with band energies (24 atoms, 18 k-points, bands at 8 k-points): 34 s on 16 vCPUs (AMD EPYC).", "r²SCAN single point with independent-particle optics, 2 runs (24 atoms, 48 k-points): 35 s (1 k-point for the optics, 69 empty bands) and 27 min (98 empty bands) on 4 vCPUs (AMD EPYC).", "Together these used 2.0 vCPU-hours."]}}